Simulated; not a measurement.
{"formula": "Hf3CTe", "space_group": "Cmcm", "property": "optical response and colour of a metal", "method": {"name": "r²SCAN", "program": "dft", "known_error": "In our tests on 21 metals, its reflectance near 633 nm missed the measured one by 4 percentage points in the median, but by 19 to 28 in copper, TiN and AuAl₂, and in an earlier test by 38 in VN."}, "notes": ["The spectrum is that of independent particles, without local fields or spin–orbit coupling. The free electrons' damping isn't calculated, but taken as 0.1 eV. The transitions between bands are smeared by 0.1 eV, and their lifetimes, which would smooth peaks and dips, are left out.", "A reflectance is a flat surface's at normal incidence, and the colour is that of its mirror reflection in daylight. They and ε are means over polarisations. The film is free-standing and has that mean ε, and the sunlight is AM1.5G. The sphere is far smaller than the wavelength, and a value for a range is a mean over photon energy.", "The lowest plasmon is taken as the first energy at which ε₁ rises through zero with an ε₂ under 2, or under 5 if that zero is sharp. The strongest peak of energy loss can lie far higher. Over 8 eV ε₁ often grazes zero, so the plasmon can be many eV wide, and another zero could have counted. Its energy hasn't been tested against measurement."], "values": {"unscreened_plasma_energy_of_free_electrons_eV": 2.63, "least_unscreened_plasma_energy_over_polarisations_eV": 2.09, "polarisation_of_plasmon_and_onset": "along c", "lowest_plasmon_eV": 18.95, "interband_onset_eV": null, "reflectance_percent": {"450 nm": 40, "550 nm": 49, "633 nm": 51, "650 nm": 52}, "permittivity_at_633_nm": {"ε1": 0.4, "ε2": 17}, "interband_ε2": {"0.5 eV": 53, "0.75 eV": 58, "1 eV": 40, "1.25 eV": 32, "1.5 eV": 24, "2 eV": 17, "3 eV": 11, "5 eV": 10}, "colour_CIELAB": {"L*": 75, "a*": -1, "b*": 8, "C*": 8}, "sunlight_absorbed_by_an_opaque_piece_percent": 46, "daylight_through_a_10_nm_film_percent": 29, "width_of_hyperbolic_range_eV": 0.0, "absorption_of_a_small_sphere_in_water_um2_per_um3": {"400 to 700 nm": 17, "700 to 1350 nm": 5.4}, "mean_interband_ε2_from_800_to_2500_nm": 41}, "structure": {"cell": {"a": 3.471, "b": 11.883, "c": 8.779}, "sites": [["Hf", "4c", 0, 0.0451, 0.25], ["Hf", "8f", 0, 0.3776, 0.0531], ["C", "4a", 0, 0, 0], ["Te", "4c", 0, 0.7396, 0.25]], "relaxed_in": "r²SCAN", "starting_structure": "a calculated one from the Alexandria database"}, "ground_state": {"method": "r²SCAN", "program": "dft", "energy_above_hull_meV_per_atom": 51, "magnetic_order": "none"}, "notes_on_the_results": {"notes": ["The free electrons' plasma energy is 2.63 eV (2.7 along a, 2.1 along b and 3.0 along c). The plasmon is given for light polarised along c, where the crystal conducts best. That polarisation's ε₁ first rises through zero at 0.43 eV, but with an ε₂ of 59 that is too damped to count as a plasmon. The lowest zero that is sharp, or has little loss, is the plasmon at 18.95 eV.", "For light polarised along c, the ε₂ of the transitions between bands is already over 1 at 0.3 eV, the lowest energy that is looked at, so no onset is given. A clear window, in which it stays under 1 just above the plasmon, is looked for only where the plasmon lies under 5 eV.", "At 633 nm, by axis, ε is −0.74 + 16i along a, 0.26 + 16i along b and 1.7 + 20i along c. Depending on the polarisation, it reflects 51% along a, 50% along b and 52% along c, a contrast of 2 points.", "The absorption of a small sphere of it in water has no strong, clear peak between 0.5 and 5 eV, but rises to 41 μm² per μm³ by 5 eV. The sphere's plasmon needs ε₁ near −3.5 and a small ε₂.", "From 0.79 eV to 2.61 eV, ε₁ is negative for one polarisation and positive for another, and that is the widest of several such stretches. But to count as hyperbolic it has to be larger in size than ε₂ in both, and no such range is 0.05 eV wide. Within that stretch it comes nearest at 1.17 eV, where ε is −5.2 + 35i along a, −1.7 + 40i along b and 4.7 + 32i along c."]}, "run_times": {"this_property": ["r²SCAN single point with independent-particle optics (10 atoms, 320 k-points, 160-point k-mesh for the optics, 183 bands, k·p interpolation between the k-points): 4.7 min on 4 vCPUs (Intel Xeon)."]}}